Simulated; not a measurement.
{"title": "On fluorinated wurtzite ZnO(10-10), with 11.9 F per nm², Ga(NMe₂)₃ hands one NMe₂ to one Zn atom, and leaves with one of the surface's halogen atoms", "sort": "barrier of a ligand exchange", "process": "A model of a step in thermal atomic layer etching. Materials and reagents are varied systematically, so this pair needn't be a known or workable etch.", "equation": "F* + Ga(NMe₂)₃ → NMe₂* + GaF(NMe₂)₂", "notation": "A star marks what is bound to the surface. Each gas is the one written molecule, though some would condense or form dimers, as those of Al and Ga do strongly. NMe₂ is dimethylamide.", "surface": "fluorinated wurtzite ZnO(10-10), with 11.9 F per nm². The reacting atom is one of the top Zn atoms, chosen for its bonds to F. It starts with 4 F and 1 O as neighbours, of which no F is terminal. Only paths that hand the ligand to that atom were searched.", "series": [{"series": "On fluorides and fluorinated surfaces, Ga(NMe₂)₃ hands one NMe₂ to a metal atom, and leaves with one of the surface's halogen atoms", "what_changes": "the surface", "here": "fluorinated wurtzite ZnO(10-10), with 11.9 F per nm²"}, {"series": "On fluorinated wurtzite ZnO(10-10), with 11.9 F per nm², a reagent hands one NMe₂ to one Zn atom, and leaves with one of the surface's halogen atoms", "what_changes": "the reagent", "here": "Ga(NMe₂)₃"}, {"series": "On fluorinated wurtzite ZnO(10-10), with 11.9 F per nm², M(NMe₂)₃ hands one NMe₂ to one Zn atom, and leaves with one of the surface's halogen atoms", "what_changes": "the central atom M", "here": "Ga"}, {"series": "On fluorinated wurtzite ZnO(10-10), with 11.9 F per nm², GaL₃ hands one L to one Zn atom, and leaves with one of the surface's halogen atoms", "what_changes": "the ligand L", "here": "NMe₂"}], "method": {"slab": "The slab was cut from the bulk crystal, with 4 bilayers, of which the lowest 2 are held. Some of the top layer's O were each exchanged for two F, at places that were sought with the learned potential PET-MAD and ranked in r²SCAN+rVV10. That layer is an oxyfluoride, with about a quarter of the F below the surface. Its back has the same ending, which is held too. For this record DFT relaxed all but the 72 held atoms of the slab's 144 (Zn₆₄O₄₈F₃₂), in a periodic cell of 12.23 by 12.23 Å at 116° (1.34 nm²) that is 30 Å high.", "dft": "Plane-wave PAW DFT, with a cutoff of 570 eV (around which the plane waves fade out), the Γ point alone, Gaussian smearing of 0.02 eV and a dipole correction. Each gas is one molecule in a box, at the same cutoff. Structures were converged on r²SCAN+rVV10's own forces, to 0.03 eV/Å unless a doubt says otherwise, by our optimiser, in which a learned potential only chooses the next point. Each energy is then a single point with a search for lower electronic states, magnetic ones included. The values in HSE06-D3(BJ), rev-vdW-DF2 and RPBE are such single points on r²SCAN+rVV10's structures, and not those methods' own minima or saddles. RPBE has no dispersion term, so can put a state that dispersion binds, as it does a large adsorbed molecule, far too high.", "search": "Paths were searched with the potential PET-MAD (PET-MAD-S 1.6, learned from r²SCAN without spin), with D3(BJ) added. From 48 choices of reacting atoms it relaxed 422 poses with the bonds half made, tried to climb from 74 of them to saddles, and drove the bonds from 30 other starts, and found 34 paths, repeats included. The choices were of these sorts: Ga goes to a bridging F of the same Zn atom; Ga goes to a bridging F that isn't bonded to that Zn atom. 7 of the lowest paths were then tried in the DFT run that was kept. The record gives one that runs downhill from the gas if there is one, and otherwise the lowest, preferring those without side reactions. Each saddle has a negative curvature in DFT, and was followed down on both sides. A lower path, or another reaction altogether, may exist. Any barrier between the gas and the path's start wasn't searched for in DFT. Where a path's products lie above its saddle, it was ranked mostly by their energy in the potential. The potential also searched for deeper bound states, from about 30 starts in which the ligand had already passed.", "zero_point_terms": "They are harmonic, from the vibrations of 19 atoms at and around the reacting bonds, with all the others held. None is given for a value whose free molecule isn't wholly among those atoms.", "warnings": "The optimiser's points go through the program's interface for dynamics, which can warn of a trajectory's energy whenever the search jumps to an unrelated structure. A real change of electronic state at a given structure shows against its single point, and is then listed as a doubt."}, "known_errors": ["This sort missed our check against the temperatures at which chlorosilanes begin to exchange Cl for F on fluoride powders, which tests only an order. Over 14 cases, the path's highest point over the free reagent in r²SCAN+rVV10 put 16 of 22 like pairs (73%) in the measured order, where the mark was 75% and chance gives 50%. No other reagent or sort of surface was tested. Si(CH₃)₄, which doesn't react, lay above SiCl₄ on 5 of the 5 fluorides that have both values, where the mark was 5 of 6. No single step's measured barrier was found.", "A search with twice the effort and another seed led DFT to a highest saddle or a product over 0.1 eV lower in 8 of 28 repeated cases (by up to 1.19 eV), and to another sort of outcome in 3. On bare oxides alone, it found a lower one in 4 of 7. A finer k-mesh changed 14 cases' energies by 0.003 eV on average (0.4% of their mean size), and by at most 0.01.", "Molecules and crystals passed our check of the changes between like cases, against measured or tabulated enthalpies, which include the vibrations that these energies lack. r²SCAN+rVV10's mean errors, with their shares of the enthalpies' mean size, were 0.17 eV (5%) for 19 sublimations of halides, 0.10 eV (9%) for 13 gaseous dimers and adducts, 0.31 eV (33%) for 9 gas reactions that each exchange two to four F for Cl (half of it from InF₃ alone) and 0.33 eV (35%) for 4 reactions that form gaseous acetylacetonates. In the first two groups its values mostly lie above the enthalpies. On r²SCAN+rVV10's structures the four shares were 4, 8, 50 and 52% in HSE06-D3(BJ); 11, 10, 39 and 46% in rev-vdW-DF2; 43, 42, 41 and 53% in RPBE; 4, 5, 35 and 24% in ωB97M-V.", "Energies are electronic ones, extrapolated to no smearing, with no zero-point, thermal or entropy terms and no spin–orbit coupling. They hold for this slab and coverage, and the slab's size wasn't varied for this case."], "doubts": ["Some of these results are doubtful; see the notes after them."], "reacting_bonds": {"site_and_mechanism": "Ga goes to a bridging F of the same Zn atom", "bonds_to_form": ["N164–Zn131", "Ga145–F139"], "bonds_to_break": ["Ga145–N164"], "bonds_free_to_break_or_stay": ["F139–Zn131"]}, "outcome": "Three saddles were found on the path. This path's largest rise is from intermediate 1 to the products apart. Off this path, a larger rise is the leaving molecule's desorption (with any later settling of the surface), after the exchange, from the most strongly bound state that a separate search found.", "values": [{"quantity": "barrier", "definition": "The energy of saddle 3 less that of intermediate 1. It's the path's largest rise from a minimum to a later saddle. Each method takes its own largest such value, among the sound states that it calculated, so in RPBE it's from the path's start to saddle 3.", "eV": {"r²SCAN+rVV10": 1.57, "HSE06-D3(BJ)": 1.75, "rev-vdW-DF2": 1.56, "RPBE": 2.1}, "agreement": "The slab's 3 methods with dispersion span 0.19 eV, or 12% of r²SCAN+rVV10's value.", "zero_point_term_to_add_eV": {"r²SCAN+rVV10": -0.04}}, {"quantity": "saddle's energy from the gas", "definition": "The energy of saddle 3 less that of the reactants apart. It's negative where the saddle lies below the gas's level.", "eV": {"r²SCAN+rVV10": -0.91, "HSE06-D3(BJ)": -0.4, "rev-vdW-DF2": -0.4, "RPBE": 2.04}, "agreement": "The slab's 3 methods with dispersion agree on the sign, and span 0.51 eV, or 56% of r²SCAN+rVV10's value. RPBE, without dispersion, has the opposite sign to r²SCAN+rVV10."}, {"quantity": "reverse barrier", "definition": "The energy of saddle 3 less that of the path's end. It's the largest such rise on the way back from the path's end.", "eV": {"r²SCAN+rVV10": 0.67, "HSE06-D3(BJ)": 0.54, "rev-vdW-DF2": 0.87, "RPBE": 1.21}, "agreement": "The slab's 3 methods with dispersion span 0.33 eV, or 49% of r²SCAN+rVV10's value.", "zero_point_term_to_add_eV": {"r²SCAN+rVV10": 0.05}}, {"quantity": "largest rise", "definition": "Each method's own largest rise from one state to a later one, between the reactants and the products, among the path's states that it calculated. In r²SCAN+rVV10 it's from intermediate 1 to the products apart.", "eV": {"r²SCAN+rVV10": 1.77, "HSE06-D3(BJ)": 1.75, "rev-vdW-DF2": 1.56, "RPBE": 2.1}, "agreement": "The slab's 3 methods with dispersion span 0.21 eV, or 12% of r²SCAN+rVV10's value."}, {"quantity": "adsorption energy", "definition": "The energy of intermediate 1 less that of the reactants apart. It's negative where the gas binds. That state is a chemically bound adduct, with Ga145–F139 formed. Only places near the reacting sites were searched.", "eV": {"r²SCAN+rVV10": -2.48, "HSE06-D3(BJ)": -2.15, "rev-vdW-DF2": -1.96, "RPBE": 0.26}, "agreement": "The slab's 3 methods with dispersion agree on the sign, and span 0.52 eV, or 21% of r²SCAN+rVV10's value. RPBE, without dispersion, has the opposite sign to r²SCAN+rVV10."}, {"quantity": "reaction energy", "definition": "The energy of the products apart less that of the reactants apart. It's negative where the step releases energy. The surface after was relaxed from this path's end, and may not be in its lowest form.", "eV": {"r²SCAN+rVV10": -0.72, "HSE06-D3(BJ)": -0.7, "rev-vdW-DF2": -0.79, "RPBE": -0.44}, "agreement": "The slab's 3 methods with dispersion agree on the sign, and span 0.09 eV, or 13% of r²SCAN+rVV10's value. RPBE, without dispersion, has the same sign as r²SCAN+rVV10."}, {"quantity": "reaction energy before anything leaves", "definition": "The energy of the path's end less that of the reactants apart.", "eV": {"r²SCAN+rVV10": -1.58, "HSE06-D3(BJ)": -0.94, "rev-vdW-DF2": -1.28, "RPBE": 0.83}, "agreement": "The slab's 3 methods with dispersion agree on the sign, and span 0.64 eV, or 41% of r²SCAN+rVV10's value. RPBE, without dispersion, has the opposite sign to r²SCAN+rVV10."}, {"quantity": "desorption energy of what leaves", "definition": "The energy of the products apart less that of the path's end. It includes the surface's relaxation afterwards, and no barrier to it was searched for.", "eV": {"r²SCAN+rVV10": 0.86, "HSE06-D3(BJ)": 0.24, "rev-vdW-DF2": 0.49, "RPBE": -1.27}, "agreement": "The slab's 3 methods with dispersion agree on the sign, and span 0.62 eV, or 72% of r²SCAN+rVV10's value. RPBE, without dispersion, has the opposite sign to r²SCAN+rVV10."}, {"quantity": "reaction energy once the surface has settled", "definition": "The same equation's energy, with the surface after in the lowest form that a separate search found for the ligand on that atom. It was relaxed by DFT, at a cutoff of 570 eV throughout, and no path to it was calculated. This record's doubts don't cover that form. In that form, 1 of the surface's own O has changed site. That state's energy includes this, on which the methods can differ much. r²SCAN+rVV10 chose that product, and in rev-vdW-DF2, RPBE and HSE06-D3(BJ) the path's own is lower.", "eV": {"r²SCAN+rVV10": -0.8, "rev-vdW-DF2": -0.71, "RPBE": -0.08, "HSE06-D3(BJ)": -0.63, "ωB97M-V": -0.81}, "agreement": "The slab's 4 methods with dispersion agree on the sign, and span 0.18 eV, or 23% of r²SCAN+rVV10's value. RPBE, without dispersion, has the same sign as r²SCAN+rVV10."}, {"quantity": "energy of the deepest bound state that a separate search found", "definition": "From the reactants apart. The potential proposed it, and DFT relaxed it. The way into it wasn't calculated. In it the exchange is done, and the molecule that is to leave is still adsorbed. It has the bonds Zn131–N164 1.98, Zn134–N155 2.02, Zn136–N164 2.02, F139–Ga145 1.76, F143–Ga145 1.89, Ga145–N146 1.83 and Ga145–N155 1.94 Å.", "eV": {"r²SCAN+rVV10": -2.62, "HSE06-D3(BJ)": -2.39, "rev-vdW-DF2": -2.33, "RPBE": -0.61}, "agreement": "The slab's 3 methods with dispersion agree on the sign, and span 0.29 eV, or 11% of r²SCAN+rVV10's value. RPBE, without dispersion, has the same sign as r²SCAN+rVV10."}, {"quantity": "rise from that state", "definition": "The energy of the leaving gas and the surface after the step, less that state's. It is the leaving molecule's desorption (with any later settling of the surface), after the exchange, from the most strongly bound state that a separate search found. It matters only if the molecule reaches that state. The other values count from the path's own states.", "eV": {"r²SCAN+rVV10": 1.9, "HSE06-D3(BJ)": 1.69, "rev-vdW-DF2": 1.55, "RPBE": 0.18}, "agreement": "The slab's 3 methods with dispersion span 0.35 eV, or 18% of r²SCAN+rVV10's value."}], "rate_constants": {"about": "log₁₀ of rates in s⁻¹ over one saddle at one site, by harmonic transition-state theory. Each takes its method's energies, and r²SCAN+rVV10's quantum vibrations of the atoms that the zero-point terms cover, with those under 50 cm⁻¹ raised to that. The spread is that of the methods with dispersion. It isn't the whole error, since tunnelling, other paths, anharmonic motion and the other atoms' entropy are left out. None is given where a barrier is too low for the theory, or from a molecule that the method binds by under 3kT. They haven't been checked against measurements, and aren't rates of growth or etching.", "tables": [{"of": "From intermediate 1 over saddle 3. The molecule can desorb instead, so this doesn't rank gases by how readily they react. The products lie above this saddle, so the whole step can be far slower.", "rates": [{"celsius": 150, "log10_per_second": {"r²SCAN+rVV10": -5.1, "HSE06-D3(BJ)": -7.2, "rev-vdW-DF2": -5.0, "RPBE": null}, "spread_in_decades": 2.2}, {"celsius": 250, "log10_per_second": {"r²SCAN+rVV10": -1.5, "HSE06-D3(BJ)": -3.3, "rev-vdW-DF2": -1.4, "RPBE": null}, "spread_in_decades": 1.9}, {"celsius": 350, "log10_per_second": {"r²SCAN+rVV10": 0.9, "HSE06-D3(BJ)": -0.6, "rev-vdW-DF2": 0.9, "RPBE": null}, "spread_in_decades": 1.5}]}, {"of": "Backwards from the path's end over saddle 3. The molecule can desorb instead, so this doesn't rank gases by how readily they react.", "rates": [{"celsius": 150, "log10_per_second": {"r²SCAN+rVV10": 2.9, "HSE06-D3(BJ)": 4.5, "rev-vdW-DF2": 0.5, "RPBE": null}, "spread_in_decades": 4.0}, {"celsius": 250, "log10_per_second": {"r²SCAN+rVV10": 4.5, "HSE06-D3(BJ)": 5.8, "rev-vdW-DF2": 2.5, "RPBE": null}, "spread_in_decades": 3.3}, {"celsius": 350, "log10_per_second": {"r²SCAN+rVV10": 5.6, "HSE06-D3(BJ)": 6.6, "rev-vdW-DF2": 3.9, "RPBE": null}, "spread_in_decades": 2.7}]}]}, "notes": ["The bond Ga145–F139 is already made at the path's start, so the reagent is chemically bound there, and any barrier to that bond's forming is unknown.", "The first search's path had its top at -0.95 eV from the reactants apart in r²SCAN+rVV10, and a saddle at which none of the step's bonds was clearly changing. So the search was repeated from another seed. This record gives the second path. The first's reaction energy is +1.00 eV.", "HSE06-D3(BJ)'s values are less sure, since the program warned of the path's end (gap may close)."], "states": {"about": "All of these are r²SCAN+rVV10's, unless a key names another method. An atom's number is its place in the cell, and a bonded neighbour is any atom within about 1.3 times the sum of the covalent radii, which at a saddle can be a mere contact. Energies count from the surface before the step, with any arriving gas far away. An imaginary wavenumber is from DFT's curvature along a direction that the optimiser's model gave, so its size is a lower limit. Atoms' moments are Hirshfeld's. A slab's gap and edges are those of the whole thin slab at its k-points, surface states and underside included, so they aren't the material's own. Where a molecule has no bound empty level, its LUMO is a state of its box. The dipole is the whole cell's, and is positive where its positive end is on top.", "in_order": [{"state": "the surface before the step", "is": "a minimum", "lengths_Å": {"F139–Zn131": 1.92}, "bonded_neighbours_Å": {"Zn131": "F139 1.92, F144 1.94, F122 2.08, F107 2.23, O117 2.01", "F139": "Zn131 1.92, Zn136 1.95"}, "bader_charges_e": {"Zn131": 1.46, "F139": -0.74}, "gap_eV": {"r²SCAN+rVV10": 1.79, "HSE06-D3(BJ)": 3.08}, "band_edges_from_the_vacuum_eV": {"r²SCAN+rVV10": {"highest_filled": -7.93, "lowest_empty": -6.14}, "HSE06-D3(BJ)": {"highest_filled": -8.88, "lowest_empty": -5.8}}, "dipole_e_Å": -0.04}, {"state": "the arriving gas", "is": "a molecule of GaC₆H₁₈N₃", "lengths_Å": {"Ga145–N164": 1.81}, "bonded_neighbours_Å": {"Ga145": "N146 1.81, N155 1.81, N164 1.81", "N164": "C165 1.44, C166 1.44, Ga145 1.81"}, "bader_charges_e": {"Ga145": 1.65, "N164": -1.27}, "homo_lumo_gap_eV": {"r²SCAN+rVV10": 4.29, "HSE06-D3(BJ)": 4.8}}, {"state": "the path's start", "is": "a minimum", "energy_eV": -2.27, "lengths_Å": {"N164–Zn131": 3.78, "Ga145–F139": 1.89, "Ga145–N164": 1.83, "F139–Zn131": 1.93}, "bonded_neighbours_Å": {"Zn131": "F139 1.93, F144 1.96, F122 2.01, F107 2.16, O117 1.93", "F139": "Ga145 1.89, Zn131 1.93", "Ga145": "N164 1.83, N155 1.95, N146 1.96, F139 1.89", "N164": "C166 1.45, C165 1.45, Ga145 1.83"}, "bader_charges_e": {"Zn131": 1.45, "F139": -0.78, "Ga145": 1.77, "N164": -1.26, "sum over the atoms from the gas": 0.35}, "gap_eV": {"r²SCAN+rVV10": 0.31, "HSE06-D3(BJ)": 1.34}, "dipole_e_Å": 1.24, "other_bonds_since_the_reactants": "Zn129–N146 and Zn136–N155 formed, and F105–Zn129, O118–Zn129 and Zn136–F139 parted"}, {"state": "saddle 1", "is": "a saddle", "energy_eV": -2.2, "lengths_Å": {"N164–Zn131": 3.18, "Ga145–F139": 1.9, "Ga145–N164": 1.84, "F139–Zn131": 1.96}, "angles_deg": {"Ga145–N164–Zn131": 76, "F139–Zn131–N164": 64, "N164–Ga145–F139": 102, "Zn131–F139–Ga145": 116}, "imaginary_wavenumber_per_cm": 42, "bonded_neighbours_Å": {"Zn131": "O117 1.95, F139 1.96, F144 1.96, F122 2.00, F107 2.23", "F139": "Ga145 1.90, Zn131 1.96", "Ga145": "N164 1.84, N155 1.94, N146 1.96, F139 1.90", "N164": "C166 1.45, C165 1.45, Ga145 1.84"}, "bader_charges_e": {"Zn131": 1.44, "F139": -0.79, "Ga145": 1.75, "N164": -1.26}, "gap_eV": {"r²SCAN+rVV10": 0.63, "HSE06-D3(BJ)": 1.64}, "dipole_e_Å": 1.34, "other_bonds_since_the_reactants": "F105–Zn135, Zn129–N146 and Zn136–N155 formed, and F105–Zn129, O118–Zn129 and Zn136–F139 parted"}, {"state": "intermediate 1", "is": "a minimum", "energy_eV": -2.48, "lengths_Å": {"N164–Zn131": 2.11, "Ga145–F139": 1.87, "Ga145–N164": 1.95, "F139–Zn131": 2.09}, "bonded_neighbours_Å": {"Zn131": "O117 1.98, F144 1.98, F122 2.07, F139 2.09, N164 2.11", "F139": "Ga145 1.87, Zn131 2.09, Zn112 2.25", "Ga145": "F139 1.87, N155 1.92, N164 1.95, N146 1.95", "N164": "C165 1.48, C166 1.48, Ga145 1.95, Zn131 2.11"}, "bader_charges_e": {"Zn131": 1.38, "F139": -0.79, "Ga145": 1.74, "N164": -1.21}, "gap_eV": {"r²SCAN+rVV10": 1.81, "HSE06-D3(BJ)": 3.1}, "dipole_e_Å": 1.65, "other_bonds_since_the_reactants": "F105–Zn135, F106–Zn133, Zn112–F139, Zn129–N146 and Zn136–N155 formed, and F105–Zn129, F107–Zn131, O118–Zn129 and Zn136–F139 parted"}, {"state": "saddle 2", "is": "a saddle", "energy_eV": -1.97, "lengths_Å": {"N164–Zn131": 2.07, "Ga145–F139": 1.9, "Ga145–N164": 1.95, "F139–Zn131": 2.59}, "angles_deg": {"Ga145–N164–Zn131": 100, "F139–Zn131–N164": 70, "N164–Ga145–F139": 89, "Zn131–F139–Ga145": 85}, "imaginary_wavenumber_per_cm": 66, "bonded_neighbours_Å": {"Zn131": "O117 1.97, F144 2.01, F122 2.09, N164 2.07", "F139": "Ga145 1.90, Zn136 2.09", "Ga145": "N155 1.85, N164 1.95, N146 1.96, F139 1.90", "N164": "C166 1.48, C165 1.49, Ga145 1.95, Zn131 2.07"}, "bader_charges_e": {"Zn131": 1.35, "F139": -0.78, "Ga145": 1.74, "N164": -1.2}, "gap_eV": {"r²SCAN+rVV10": 1.03, "HSE06-D3(BJ)": 2.04}, "dipole_e_Å": 1.45, "other_bonds_since_the_reactants": "Zn129–N146 formed, and F105–Zn129, F107–Zn131 and O118–Zn129 parted"}, {"state": "intermediate 2", "is": "a minimum", "energy_eV": -2.19, "lengths_Å": {"N164–Zn131": 2.0, "Ga145–F139": 1.87, "Ga145–N164": 1.96, "F139–Zn131": 2.97}, "other_bonds_since_the_reactants": "F106–Zn133, F107–Zn136 and Zn129–N146 formed, and F105–Zn129, F107–Zn131 and O118–Zn129 parted"}, {"state": "saddle 3", "is": "a saddle", "energy_eV": -0.91, "lengths_Å": {"N164–Zn131": 1.9, "Ga145–F139": 1.93, "Ga145–N164": 2.82, "F139–Zn131": 3.08}, "angles_deg": {"Ga145–N164–Zn131": 101, "F139–Zn131–N164": 58, "N164–Ga145–F139": 64, "Zn131–F139–Ga145": 92}, "imaginary_wavenumber_per_cm": 60, "bonded_neighbours_Å": {"Zn131": "N164 1.90, O117 1.94, F144 2.03", "F139": "Ga145 1.93, Zn136 1.94", "Ga145": "N155 1.82, N146 1.98, F139 1.93, O127 2.04", "N164": "C165 1.47, C166 1.47, Zn131 1.90"}, "bader_charges_e": {"Zn131": 1.25, "F139": -0.78, "Ga145": 1.79, "N164": -1.13}, "gap_eV": {"r²SCAN+rVV10": 0.07, "HSE06-D3(BJ)": 0.93}, "dipole_e_Å": 0.81, "other_bonds_since_the_reactants": "F105–Zn135, F108–Zn134, Zn111–F137, O127–Ga145 and Zn129–N146 formed, and F105–Zn129, F107–Zn131, F108–Zn132 and F122–Zn131 parted"}, {"state": "the path's end", "is": "a minimum", "energy_eV": -1.58, "lengths_Å": {"N164–Zn131": 1.88, "Ga145–F139": 1.91, "Ga145–N164": 4.49, "F139–Zn131": 3.05}, "bonded_neighbours_Å": {"Zn131": "O117 1.87, N164 1.88, F144 2.06", "F139": "Ga145 1.91, Zn136 2.02", "Ga145": "N155 1.82, N146 1.95, O127 1.91, F139 1.91", "N164": "C165 1.44, C166 1.44, Zn131 1.88"}, "bader_charges_e": {"Zn131": 1.29, "F139": -0.78, "Ga145": 1.81, "N164": -1.06}, "moments_muB": {"cell": 0.36, "Zn131": 0.02}, "gap_eV": {"r²SCAN+rVV10": 0.02, "HSE06-D3(BJ)": 0.06}, "dipole_e_Å": 1.2, "other_bonds_since_the_reactants": "F105–Zn135, F106–Zn133, F107–Zn136, O127–Ga145 and Zn129–N146 formed, and F105–Zn129, F106–Zn130, F107–Zn131 and O117–Zn133 parted"}, {"state": "the surface after the step", "is": "a minimum", "lengths_Å": {"N164–Zn131": 1.97}, "bonded_neighbours_Å": {"Zn131": "N164 1.97, F144 1.99, F122 2.14, O117 2.00", "N164": "C166 1.48, C165 1.49, Zn131 1.97, Zn136 2.01"}, "bader_charges_e": {"Zn131": 1.33, "N164": -1.14}, "gap_eV": {"r²SCAN+rVV10": 1.29, "HSE06-D3(BJ)": 2.35}, "band_edges_from_the_vacuum_eV": {"r²SCAN+rVV10": {"highest_filled": -6.98, "lowest_empty": -5.69}, "HSE06-D3(BJ)": {"highest_filled": -7.71, "lowest_empty": -5.36}}, "dipole_e_Å": 0.29, "other_bonds_since_the_reactants": "Zn136–N164 formed"}, {"state": "the leaving gas", "is": "a molecule of GaC₄H₁₂N₂F", "lengths_Å": {"Ga145–F139": 1.76}, "bonded_neighbours_Å": {"F139": "Ga145 1.76", "Ga145": "F139 1.76, N146 1.79, N155 1.79"}, "bader_charges_e": {"F139": -0.75, "Ga145": 1.75}, "homo_lumo_gap_eV": {"r²SCAN+rVV10": 4.15, "HSE06-D3(BJ)": 4.94}}]}, "structures": {"about": "Positions in Å of the reacting groups and the atoms that hold them, with the vacuum along +z. The minima and saddles are r²SCAN+rVV10's. The slab is periodic in its plane, so two bonded atoms may be printed a cell apart.", "the path's start": "F107 -0.98 4.77 15.81; O117 0.67 7.28 16.13; F122 1.82 4.51 16.87; O127 -4.14 4.46 17.03; Zn129 -3.36 7.31 18.75; Zn131 0.29 5.75 17.26; Zn136 -1.59 2.21 18.05; F139 -1.23 5.04 18.21; F144 0.96 6.84 18.75; Ga145 -1.48 4.80 20.07; N146 -2.56 6.41 20.38; C147 -3.71 6.18 21.30; C148 -1.68 7.46 20.96; H149 -4.42 5.49 20.85; H150 -4.22 7.12 21.50; H151 -3.36 5.77 22.26; H152 -1.39 7.20 21.98; H153 -2.21 8.42 20.98; H154 -0.78 7.57 20.35; N155 -2.25 3.03 19.81; C156 -1.79 2.16 20.93; C157 -3.73 2.99 19.79; H158 -0.71 2.07 20.92; H159 -2.23 1.17 20.82; H160 -2.09 2.59 21.89; H161 -4.14 3.22 20.78; H162 -4.08 1.98 19.54; H163 -4.12 3.69 19.06; N164 0.17 4.60 20.85; C165 1.15 3.86 20.08; C166 0.80 5.46 21.83; H167 1.74 3.19 20.73; H168 1.87 4.53 19.58; H169 0.69 3.23 19.31; H170 1.53 4.88 22.41; H171 0.07 5.84 22.55; H172 1.33 6.31 21.38", "saddle 1": "F107 -0.94 4.73 15.82; O117 0.64 7.25 16.13; F122 1.81 4.52 16.94; O127 -4.15 4.47 16.98; Zn129 -3.30 7.32 18.76; Zn131 0.30 5.78 17.35; Zn136 -1.59 2.20 18.01; F139 -1.41 5.21 18.11; F144 0.85 7.04 18.74; Ga145 -1.41 4.82 19.97; N146 -2.47 6.41 20.39; C147 -3.60 6.13 21.31; C148 -1.62 7.48 21.00; H149 -4.32 5.47 20.84; H150 -4.11 7.07 21.56; H151 -3.24 5.69 22.25; H152 -1.26 7.17 21.99; H153 -2.20 8.39 21.11; H154 -0.77 7.68 20.35; N155 -2.23 3.08 19.76; C156 -1.82 2.23 20.92; C157 -3.72 3.06 19.72; H158 -0.74 2.12 20.96; H159 -2.27 1.24 20.83; H160 -2.17 2.69 21.86; H161 -4.14 3.30 20.70; H162 -4.07 2.05 19.46; H163 -4.08 3.76 18.98; N164 0.39 4.65 20.33; C165 1.13 3.45 19.98; C166 1.18 5.48 21.22; H167 1.35 2.82 20.86; H168 2.09 3.73 19.54; H169 0.61 2.84 19.24; H170 1.38 4.97 22.17; H171 0.69 6.42 21.44; H172 2.14 5.72 20.76", "saddle 2": "F107 -1.01 4.66 15.77; O117 0.67 7.08 16.27; F122 1.94 4.54 16.97; O127 -4.20 4.46 17.03; Zn129 -3.40 7.41 18.73; Zn131 0.56 5.87 17.82; Zn136 -1.60 2.46 17.72; F139 -1.63 4.52 18.05; F144 0.80 7.60 18.81; Ga145 -1.46 4.86 19.91; N146 -2.45 6.51 20.27; C147 -3.55 6.19 21.23; C148 -1.60 7.56 20.89; H149 -4.27 5.53 20.77; H150 -4.06 7.11 21.51; H151 -3.15 5.72 22.14; H152 -1.15 7.21 21.82; H153 -2.21 8.44 21.12; H154 -0.81 7.87 20.20; N155 -2.20 3.22 20.35; C156 -1.72 2.41 21.46; C157 -3.64 3.05 20.17; H158 -0.66 2.56 21.63; H159 -1.88 1.35 21.23; H160 -2.25 2.63 22.40; H161 -4.22 3.32 21.07; H162 -3.85 1.99 19.96; H163 -4.01 3.64 19.33; N164 0.47 4.95 19.67; C165 1.07 3.59 19.61; C166 1.25 5.69 20.71; H167 1.04 3.11 20.59; H168 2.13 3.67 19.33; H169 0.58 2.95 18.88; H170 1.20 5.15 21.66; H171 0.89 6.70 20.83; H172 2.30 5.74 20.41", "saddle 3": "F107 -0.97 4.82 15.76; O117 0.64 7.22 16.29; F122 2.03 4.40 17.00; O127 -4.28 4.86 17.23; Zn129 -4.00 8.37 17.83; Zn131 0.17 6.20 17.87; Zn136 -1.39 2.27 17.52; F139 -2.07 4.08 17.76; F144 0.70 7.92 18.80; Ga145 -3.19 5.11 18.94; N146 -3.58 7.01 19.34; C147 -4.73 6.97 20.28; C148 -2.47 7.67 20.07; H149 -5.54 6.34 19.91; H150 -5.12 7.98 20.43; H151 -4.42 6.57 21.25; H152 -2.18 7.09 20.95; H153 -2.79 8.66 20.40; H154 -1.60 7.80 19.43; N155 -3.62 3.89 20.23; C156 -3.37 4.11 21.63; C157 -4.48 2.75 19.99; H158 -2.69 4.96 21.78; H159 -2.88 3.23 22.08; H160 -4.29 4.31 22.20; H161 -5.49 2.89 20.40; H162 -4.05 1.84 20.42; H163 -4.59 2.57 18.91; N164 -0.42 5.27 19.43; C165 -0.06 3.84 19.52; C166 0.09 5.89 20.67; H167 -0.84 3.26 20.02; H168 0.87 3.70 20.08; H169 0.14 3.41 18.54; H170 -0.41 5.43 21.53; H171 -0.07 6.96 20.69; H172 1.16 5.71 20.79", "the path's end": "F107 -1.30 4.33 15.88; O117 0.58 6.98 16.24; F122 2.12 4.41 16.91; O127 -4.28 4.68 17.23; Zn129 -3.98 8.23 17.93; Zn131 0.76 6.07 17.86; Zn136 -1.36 2.72 17.39; F139 -1.78 4.45 18.34; F144 0.89 7.94 18.70; Ga145 -3.53 4.89 18.97; N146 -3.44 6.79 19.40; C147 -4.33 7.04 20.56; C148 -2.06 7.13 19.81; H149 -5.36 6.76 20.32; H150 -4.31 8.11 20.80; H151 -4.01 6.48 21.44; H152 -1.72 6.52 20.66; H153 -2.01 8.18 20.11; H154 -1.37 6.99 18.99; N155 -4.03 3.73 20.29; C156 -3.12 3.61 21.41; C157 -4.79 2.52 20.07; H158 -2.56 4.53 21.57; H159 -2.40 2.79 21.27; H160 -3.68 3.40 22.33; H161 -5.49 2.35 20.89; H162 -4.14 1.63 19.99; H163 -5.39 2.60 19.16; N164 0.93 5.12 19.48; C165 1.01 3.70 19.63; C166 1.12 5.81 20.73; H167 0.24 3.34 20.33; H168 1.98 3.40 20.06; H169 0.89 3.17 18.69; H170 0.43 5.43 21.49; H171 0.98 6.88 20.61; H172 2.14 5.63 21.11", "the deeper bound state": "O117 0.59 7.08 16.28; F122 1.90 4.48 16.91; Zn131 0.17 5.59 17.54; Zn134 3.06 -0.38 17.79; Zn136 -1.38 2.56 17.71; F139 0.74 0.95 20.32; F143 0.22 -1.44 18.64; F144 0.92 6.90 18.88; Ga145 0.97 -0.79 20.25; N146 0.32 -1.74 21.68; C147 -0.40 -1.05 22.72; C148 -0.06 -3.13 21.55; H149 -0.12 0.00 22.75; H150 -0.19 -1.50 23.70; H151 -1.49 -1.09 22.57; H152 -1.13 -3.26 21.33; H153 0.15 -3.67 22.48; H154 0.50 -3.62 20.74; N155 2.81 -1.04 19.68; C156 3.20 -2.46 19.80; C157 3.71 -0.23 20.54; H158 2.52 -3.11 19.24; H159 3.18 -2.78 20.84; H160 4.22 -2.62 19.41; H161 4.74 -0.31 20.18; H162 3.67 -0.61 21.57; H163 3.40 0.81 20.52; N164 -0.79 4.25 18.63; C165 0.21 3.78 19.63; C166 -1.87 4.91 19.40; H167 -0.25 3.10 20.35; H168 0.64 4.63 20.17; H169 1.01 3.23 19.13; H170 -2.34 4.20 20.09; H171 -2.66 5.28 18.73; H172 -1.48 5.74 19.98"}, "notes_on_the_results": {"doubts": ["A lower electronic state turned up at the path's end, and was relaxed there. The path itself was followed in a higher one.", "In saddle 3 and the path's end the gap has closed, or nearly, so electrons have probably moved in a way that this functional and cell describe poorly.", "In the deeper bound state the gap has nearly closed, so electrons may have passed, and its energy is less reliable."]}, "run_times": ["search for a molecule's low forms with the learned potential OrbMol-v2, 2 runs (20 to 28 atoms): 96 to 105 s each on 8 vCPUs (AMD EPYC, Intel Xeon).", "search for the step's paths with the learned potential PET-MAD and D3(BJ), 2 runs (172 atoms): 8,131 to 14,860 s each on 16 vCPUs (AMD EPYC).", "r²SCAN+rVV10 relaxation, with the learned potential PET-MAD choosing the steps, 22 runs (144 to 172 atoms): 44 to 1,883 s each on 16 vCPUs (AMD EPYC, Intel Xeon).", "r²SCAN+rVV10 single point, with a search for lower electronic states, 34 runs (144 to 172 atoms): 83 to 1,155 s each on 16 vCPUs (AMD EPYC, AMD EPYC 9755, Intel Xeon, Intel Xeon Platinum 8259CL).", "r²SCAN+rVV10 relaxation of a molecule in the DFT code, with the learned potential PET-MAD choosing the steps (28 atoms): 31 s on 16 vCPUs (AMD EPYC).", "r²SCAN+rVV10 single point of a molecule in the DFT code, with a search for lower electronic states, 3 runs (20 to 28 atoms): 36 to 55 s each on 16 vCPUs (AMD EPYC, Intel Xeon).", "r²SCAN+rVV10 search for saddles and their ends in the DFT code, with the learned potential PET-MAD choosing the steps, 2 runs (172 atoms): 1,975 to 8,503 s each on 16 vCPUs (AMD EPYC, Intel Xeon).", "r²SCAN+rVV10 relaxation of a molecule in the DFT code, with the learned potential PET-MAD choosing the steps, 3 runs (20 atoms): 36 to 248 s each on 8 vCPUs (AMD EPYC, Intel Xeon).", "r²SCAN+rVV10 single point of a molecule in the DFT code, with a search for lower electronic states, 3 runs (20 atoms): 37 to 135 s each on 8 vCPUs (AMD EPYC, Intel Xeon).", "rev-vdW-DF2 single point of a molecule in the DFT code, with a search for lower electronic states, 3 runs (20 to 28 atoms): 24 to 44 s each on 16 vCPUs (AMD EPYC, Intel Xeon).", "RPBE single point of a molecule in the DFT code, with a search for lower electronic states, 3 runs (20 to 28 atoms): 15 to 16 s each on 16 vCPUs (AMD EPYC).", "HSE06-D3(BJ) single point of a molecule in the DFT code, with a search for lower electronic states, 3 runs (20 to 28 atoms): 10 to 15 s each on one H200.", "rev-vdW-DF2 single point of a molecule in the DFT code, with a search for lower electronic states, 2 runs (20 atoms): 34 to 103 s each on 8 vCPUs (AMD EPYC, Intel Xeon).", "RPBE single point of a molecule in the DFT code, with a search for lower electronic states, 2 runs (20 atoms): 19 to 49 s each on 8 vCPUs (AMD EPYC, Intel Xeon).", "HSE06-D3(BJ) single point of a molecule in the DFT code, with a search for lower electronic states (20 atoms): 104 s on 16 vCPUs (Intel Xeon).", "rev-vdW-DF2 single point, with a search for lower electronic states, 5 runs (144 to 172 atoms): 48 to 487 s each on 16 vCPUs (AMD EPYC, Intel Xeon).", "RPBE single point, with a search for lower electronic states, 5 runs (144 to 172 atoms): 33 to 922 s each on 16 vCPUs (AMD EPYC, Intel Xeon).", "HSE06-D3(BJ) single point, with a search for lower electronic states, 2 runs (144 to 172 atoms): 15 to 26 s each on one H100.", "rev-vdW-DF2 single points on 5 structures in the DFT code, with a search for lower electronic states (172 atoms): 1,084 s on 16 vCPUs (AMD EPYC).", "RPBE single points on 5 structures in the DFT code, with a search for lower electronic states (172 atoms): 2,129 s on 16 vCPUs (Intel Xeon).", "HSE06-D3(BJ) single points on 5 structures in the DFT code, with a search for lower electronic states (172 atoms): 3,373 s on 16 vCPUs (AMD EPYC).", "r²SCAN+rVV10 force constants by finite differences in the DFT code, 17 runs (28 to 172 atoms): 546 to 4,421 s each on 16 vCPUs (AMD EPYC, Intel Xeon).", "r²SCAN+rVV10 force constants by finite differences in the DFT code, 2 runs (20 atoms): 159 to 447 s each on 8 vCPUs (AMD EPYC, Intel Xeon).", "HSE06-D3(BJ) single point, with a search for lower electronic states (172 atoms): 849 s on 16 vCPUs (AMD EPYC).", "HSE06-D3(BJ) single point of a molecule in the DFT code, with a search for lower electronic states (20 atoms): 12 s on one H100.", "rev-vdW-DF2 single points on 7 structures in the DFT code, with a search for lower electronic states (172 atoms): 799 s on 16 vCPUs (AMD EPYC).", "RPBE single points on 7 structures in the DFT code, with a search for lower electronic states (172 atoms): 739 s on 16 vCPUs (AMD EPYC).", "HSE06-D3(BJ) single points on 7 structures in the DFT code, with a search for lower electronic states (172 atoms): 144 s on one H100.", "search for bound states with the learned potential PET-MAD and D3(BJ) (172 atoms): 495 s on 16 vCPUs (Intel Xeon).", "HSE06-D3(BJ) single point, with a search for lower electronic states, 2 runs (144 to 152 atoms): 15 to 22 s each on one H200.", "ωB97M-V single point, with a search for lower electronic states, 2 runs (144 to 152 atoms): 29 to 39 s each on one H200.", "search for low forms with the learned potential PET-MAD and D3(BJ) (152 atoms): 1,129 s on 16 vCPUs (AMD EPYC).", "r²SCAN+rVV10 relaxation of a molecule in the DFT code, with the learned potential OrbMol-v2 choosing the steps, 2 runs (20 to 28 atoms): 26 to 39 s each on 16 vCPUs (AMD EPYC).", "ωB97M-V single point of a molecule in the DFT code, with a search for lower electronic states, 2 runs (20 to 28 atoms): 17 to 29 s each on one H200."]}